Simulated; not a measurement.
{"formula": "HgGa4As4S", "space_group": "R3m", "property": "spontaneous polarisation and its reversal", "method": {"name": "r²SCAN, with a search for a non-polar structure from which the Berry phase could be followed, at 0 K", "program": "The DFT code, with our own scripts for that search", "known_error": "The error of these figures isn't known, since our tests against measurement counted no such run."}, "notes": ["References were sought only in the crystal's primitive cell. An antipolar order that needs a larger cell wasn't tried, and could lie far lower, even below the crystal.", "The search can miss a real ferroelectric, as in our tests it did NaNO₂, which reverses by turning its groups.", "The values leave out spin–orbit coupling."], "caution": "Some of these results are doubtful; see the notes after them.", "values": {"spontaneous_polarisation_μC_per_cm2": null, "switching_barrier_upper_bound_meV_per_atom": null, "polar_well_depth_upper_bound_meV_per_atom": null, "ideal_switching_field_upper_bound_MV_per_cm": null}, "structure": {"cell": {"a": 4.024, "c": 49.834}, "sites": [["Hg", "3a", 0, 0, 0], ["Ga", "3a", 0, 0, 0.1982], ["Ga", "3a", 0, 0, 0.4004], ["Ga", "3a", 0, 0, 0.5968], ["Ga", "3a", 0, 0, 0.7993], ["As", "3a", 0, 0, 0.0511], ["As", "3a", 0, 0, 0.2475], ["As", "3a", 0, 0, 0.4497], ["As", "3a", 0, 0, 0.8486], ["S", "3a", 0, 0, 0.6426]], "relaxed_in": "r²SCAN", "starting_structure": "a calculated one, made by putting other elements into a structure from the Materials Project or the Crystallography Open Database and relaxing it with the learned potential PET-OMat"}, "ground_state": {"method": "r²SCAN", "program": "dft", "energy_above_hull_meV_per_atom": 13, "magnetic_order": "none"}, "notes_on_the_results": {"notes": ["This run failed a check, so its figures are only in these notes, as calculated, and aren't given as values. The non-polar structure that was found is so distant that, without a firm path to it, it says little of the polar well.", "No polarisation or barrier is given. The reference is a non-polar structure halfway to the reversed crystal, but it has no gap, or one under 0.15 eV, in r²SCAN (whose gaps are usually too narrow). Each atom is taken straight to a nearby place of its kind in the reversed copy, so routes on which a group turns far, and most on which layers slide, aren't tried.", "Relaxed with its symmetry held, the reference has space group C2/m, and came out 283 meV per atom above the crystal.", "With its own axes and origin, it has a = 6.597 Å, b = 4.763 Å, c = 14.504 Å and beta = 90.13°, with Hg at 2a (0, 0, 0), Ga at 4i (0.1251, 0, 0.6201), Ga at 4i (0.4858, 0, 0.8259), As at 4i (0.1171, 0, 0.7931), As at 4i (0.4937, 0, 0.5838) and S at 2b (0, 0.5, 0).", "The search found only far references, which take a large shear, or a shift of over 1.2 Å for some atom or 0.56 Å as a root mean square. A real crystal may well not switch by so long a route.", "The remaining notes are on the crystal's structure and ground state.", "Without spin–orbit coupling, a narrow gap in r²SCAN of a compound of Sb, Te, Hg or Tl can be too wide as well as too narrow."]}, "run_times": {"this_property": ["r²SCAN relaxation, 2 runs (10 atoms): 20 s (192 k-points, 7 steps) and 28 s (96 k-points, 15 steps) on 16 vCPUs (Intel Xeon).", "r²SCAN single point (10 atoms, 384 k-points): 19 s on 16 vCPUs (Intel Xeon).", "Together these used 18 vCPU-minutes."]}}